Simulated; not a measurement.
{"formula": "Cs3Ce2PuSe6", "space_group": "C2/m", "property": "orbital make-up of the electronic states", "method": {"name": "r²SCAN+rVV10, with Löwdin's projections of the states", "program": "our DFT code", "known_error": "In our tests on 61 crystals, our DFT code and VASP agreed within 0.05 eV on a centre and 1 point on a share nine times in ten, but another choice of orbitals often changes a share by 10 to 60% of itself, and typically moves a centre by 0.1 eV, or by 0.3 for an early metal's d and 0.7 for a metal's p."}, "notes": ["Our DFT code projects the states on free atoms' orbitals, made orthogonal by Löwdin's method, and our own script averages over energy, so counts and shares are approximate.", "A shell's centre is the mean energy of the middle 80% of its filled states, over all its element's atoms, and its marks are the means around their 10% and 90% points. Its count includes its share of the bonds, so a formally empty shell has one too.", "Energies are from the valence-band top, and states are counted down to −12 eV, or −17 for Cs 5p, Ce 5d, Pu 6d and Se 4p. A shell may have gaps between its marks, so its centre is a mean and needn't be a level. Weight in a distant band can pull a mark far out, and the centre too.", "In reality the 5f states of Pu are much changed by spin–orbit coupling and by correlation, which are left out, so their figures are only a rough guide.", "The shares of the highest filled and the lowest empty state are means over any states that are degenerate with them. Those within 0.3 eV can differ, since a flatter band nearby can outweigh that state.", "The rest of the states lies in shells that aren't named, such as most elements' outer s, or in no orbital, as between the atoms. Most metals' empty p shells aren't projected on, so their neighbours' counts and shares take in part of that weight.", "The empty d shell of Cs isn't projected on, so the other atoms' shares take in part of that weight.", "The d shells of Ce and Pu are wide enough to take in part of the neighbours' states, so their weight in the filled states can be too high.", "These states are calculated without spin–orbit coupling, which would split Ce 4f, Cs 5p and Se 4p.", "The remaining notes are on the crystal's structure and ground state.", "r²SCAN leaves the 4f electron of trivalent Ce at the Fermi level, which can make an insulator a metal. A partly filled 4f shell has several states in r²SCAN, and a calculation can end in one that is up to 0.1 eV per atom above the lowest.", "A partly filled 5f shell has several states in r²SCAN, and a calculation can end in one that is up to 0.1 eV per atom above the lowest, with another gap and another ranking of the magnetic orders.", "r²SCAN puts the filled 5f levels of plutonium too high and the empty ones too low, so the real gap may be much wider than r²SCAN's.", "r²SCAN+rVV10 can choose the wrong magnetic order, or give one to a crystal that really has none."], "caution": "The crystal's structure or ground state is in some doubt; see the notes after the results.", "structure": {"cell": {"a": 7.577, "b": 13.18, "c": 8.678, "beta": 107.01}, "sites": [["Cs", "2a", 0, 0, 0], ["Cs", "4g", 0, 0.3321, 0], ["Ce", "4h", 0, 0.1665, 0.5], ["Pu", "2d", 0, 0.5, 0.5], ["Se", "4i", 0.2348, 0, 0.6908], ["Se", "8j", 0.2272, 0.335, 0.69]], "relaxed_in": "r²SCAN+rVV10", "starting_structure": "a calculated one from the Alexandria database"}, "values": {"filled_shells": {"Cs 5p": {"electrons_per_atom": 6.0, "centre_eV": -9.48, "lower_mark_eV": -9.8, "upper_mark_eV": -9.3}, "Ce 5d": {"electrons_per_atom": 1.7, "centre_eV": null, "lower_mark_eV": null, "upper_mark_eV": -2.3}, "Ce 4f": {"electrons_per_atom": 1.2, "centre_eV": -0.24, "lower_mark_eV": -2.1, "upper_mark_eV": 0.0}, "Pu 6d": {"electrons_per_atom": 2.0, "centre_eV": null, "lower_mark_eV": null, "upper_mark_eV": -2.4}, "Pu 5f": {"electrons_per_atom": 5.3, "centre_eV": -1.12, "lower_mark_eV": -2.3, "upper_mark_eV": -0.6}, "Se 4p": {"electrons_per_atom": 4.8, "centre_eV": -2.65, "lower_mark_eV": -3.6, "upper_mark_eV": -1.9}}, "shares_within_0.3_eV_of_the_valence_band_top_percent": {"Ce 4f": 99}, "shares_within_0.3_eV_of_the_conduction_band_bottom_percent": {"Pu 5f": 85, "Se 4p": 5, "Ce 4f": 5, "Ce 5d": 2, "the rest": 2}, "shares_of_the_highest_filled_state_percent": {"Ce 4f": 100}, "shares_of_the_lowest_empty_state_percent": {"Pu 5f": 88, "Ce 5d": 4, "Ce 4f": 3, "Se 4p": 3, "the rest": 2}, "other_spins_edge_below_the_valence_band_top_eV": 1.6, "other_spins_edge_above_the_conduction_band_bottom_eV": 0.6, "top_and_bottom_have_opposite_spins": false}, "ground_state": {"method": "r²SCAN+rVV10", "program": "our DFT code", "energy_above_hull_meV_per_atom": 1, "magnetic_order": "ferromagnetic", "kind_of_order_is_decided_in_this_method": false}, "notes_on_the_results": {"notes": ["Part of Ce 5d lies far down, among the s bands, which pull its lower mark down to −11.5 eV, and can pull its centre too, which comes out at −3.68 eV, so neither is given as a value.", "Part of Pu 6d lies far down, among the s bands, which pull its lower mark down to −12.8 eV, and can pull its centre too, which comes out at −4.58 eV, so neither is given as a value.", "The highest energy at which Cs 5p holds most of the states is −9.21 eV, and the next band begins 5.00 eV above that.", "The remaining notes are on the crystal's structure and ground state.", "The ground state's moments on plutonium are the spins alone, without the orbital moments that spin–orbit coupling brings. The real moments on plutonium, and their order, may be quite different, or they may vanish.", "The magnetic order is undecided, since the states that were compared may fill their orbitals differently."]}, "run_times": {"this_property": ["Our DFT code, r²SCAN+rVV10 single point with density of states (12 atoms, 100 k-points, 567-point k-mesh for the density of states, spin-polarised): 1.9 min on 16 vCPUs (AMD EPYC)."]}}